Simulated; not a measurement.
{"material": "amorphous Hf₄₀Zr₃₆Al₂₄ oxynitride with 8% N", "family": "amorphous high-κ oxides", "design": {"base": "Hf", "second": "Al", "second_percent": 24, "third": "Zr", "third_percent": 36, "fourth": null, "fourth_percent": 0, "nitrogen": 8}, "nominal_atomic_percent": {"Al": 8.55, "Hf": 14.25, "N": 5.15, "O": 59.23, "Zr": 12.82}, "method": "One cell of this glass, which learned potentials quenched from the melt and DFT then relaxed. One cell's values scatter about the glass's. Springs kept the hot anions from pairing. So fast a quench leaves more disorder than a real glass has, and the composition may really crystallise or unmix. VASP then calculated the cells in r²SCAN+rVV10 at one k-point, without spin. A cell counts as relaxed if no force is over 0.15 eV/Å. A learned potential proposes how the ions follow a strain or a field, and directions in which it slides are pinned. That can leave one cell's modulus a fifth too high. The moduli are Voigt's averages, an upper bound. Neighbours are counted within 1.32 times the cation's usual distance to its three nearest anions, and their means are over the cations. The mean bond length averages each kind of bond's median. The formation energy is from the elements' crystals and molecules, whose runs had their own cutoff and k-meshes, with no correction. The electrons' responses are plain r²SCAN's. The spectrum is of independent electrons on a finer mesh, with the empty bands raised by HSE06's shift. Tauc's line is fitted where α is 30,000 to 200,000 per cm, and no gap is given where it ends well below the cells' lowest transitions. The index is at 633 nm, from ε∞ in a finite field, with that spectrum's dispersion.", "check_against_measurements": {"summary": "Against measurements on dense films and bulk glasses of oxides and oxynitrides, this method's mean error, and its root-mean-square error in a change, were: density 1% low and 5% (45 cases); Young's modulus 18% low and 21% (29 cases); index 1% high and 3% (34 cases); dielectric constant κ 3% low and 37% (76 cases); Tauc gap 13% low and 23% (31 cases, and 1 with no value). Over amorphous materials of all sorts, they were 1% high and 2% for 50 bond lengths, and 1% high and 13% for 53 coordination numbers. No formation energy or thermal conductivity was compared.", "properties": {"density": {"bar": "met", "least_change_taken_as_resolved": "12%"}, "Young's modulus": {"bar": "missed, with an error in a change of 21% (23% among films), against a bar of 11% and 64% for predicting no change", "least_change_taken_as_resolved": "26%"}, "refractive index": {"bar": "missed, with an error in a change of 4.1% among films, against a bar of 3.5% and 19% for predicting no change", "least_change_taken_as_resolved": "7%"}, "dielectric constant κ": {"bar": "missed, with an error in a change of 37% (45% among films), against a bar of 15% and 90% for predicting no change", "least_change_taken_as_resolved": "57%"}, "Tauc gap": {"bar": "missed, with an error in a change of 23%, against a bar of 9% and 39% for predicting no change", "least_change_taken_as_resolved": "26%"}, "mean bond length": {"bar": "missed, with an error in a change of 2.7% among films, against a bar of 2% and 22% for predicting no change", "least_change_taken_as_resolved": "4%"}, "mean coordination number": {"bar": "missed, with an error in a change of 13% (15% among films), against a bar of 10% and 69% for predicting no change", "least_change_taken_as_resolved": "17%"}}}, "known_limit": "In the comparison with measurements, five of nine films with much La or Zr had a calculated κ of 1.6 to 1.8 times the measured one, though two of LaLuO₃ had a third too little. So a rise in κ that comes from adding either may not be real.", "atoms_in_the_cell": {"Al": 9, "Hf": 14, "N": 5, "O": 60, "Zr": 13}, "density_g_per_cm3": 6.886, "youngs_modulus_gpa": 171.704, "mean_coordination": 6.111, "mean_bond_length_angstrom": 2.083, "formation_energy_ev_per_atom": -3.412, "static_dielectric_constant": 19.838, "refractive_index": 2.135, "tauc_gap_ev": 4.002, "bulk_modulus_gpa": 149.292, "shear_modulus_gpa": 65.621, "electronic_dielectric_constant": 4.395, "hse06_gap_between_levels_at_gamma_ev": 3.99, "failures": [], "structure_from_the_learned_potential": {"cubic_cell_side_angstrom": 10.631, "positions_angstrom": {"Al": [[8.376, 8.946, 7.783], [2.26, 1.337, 1.585], [1.285, 3.593, 5.346], [6.277, 3.196, 7.197], [8.622, 1.296, 6.08], [5.729, 4.434, 4.29], [8.864, 8.928, 0.631], [10.136, 0.957, 0.296], [6.274, 0.457, 7.35]], "Hf": [[9.089, 6.571, 9.512], [5.002, 6.759, 2.392], [3.304, 3.421, 7.573], [7.793, 2.957, 10.062], [9.84, 3.943, 7.791], [2.101, 6.694, 9.218], [5.0, 5.481, 9.872], [7.945, 1.317, 2.433], [9.566, 6.323, 5.432], [1.447, 9.629, 9.93], [5.712, 9.838, 2.214], [0.881, 8.58, 6.777], [7.122, 8.919, 5.011], [6.483, 6.211, 6.933]], "N": [[8.242, 8.56, 9.534], [2.283, 9.871, 7.917], [4.188, 7.401, 9.146], [4.353, 3.281, 3.661], [9.393, 7.126, 0.967]], "O": [[5.234, 10.075, 8.503], [9.872, 3.136, 9.747], [8.92, 9.145, 4.285], [7.708, 9.798, 1.653], [9.906, 2.011, 6.993], [6.743, 6.304, 8.967], [1.225, 5.025, 1.159], [4.513, 5.802, 4.141], [1.774, 7.717, 0.341], [0.888, 2.043, 0.75], [9.841, 0.871, 2.163], [9.65, 5.828, 3.357], [0.478, 10.416, 5.857], [2.96, 4.805, 9.387], [9.044, 1.295, 4.405], [6.163, 8.192, 3.414], [0.829, 8.718, 3.025], [8.391, 1.198, 0.122], [1.238, 3.236, 8.164], [6.525, 4.463, 5.837], [5.868, 3.706, 10.469], [4.256, 0.209, 3.355], [3.336, 2.723, 1.277], [2.274, 6.356, 3.248], [3.328, 1.88, 8.904], [10.43, 4.452, 5.863], [9.53, 8.186, 6.73], [8.025, 10.478, 7.011], [2.558, 4.702, 6.031], [0.487, 8.078, 8.796], [0.775, 7.076, 5.368], [8.861, 5.81, 7.423], [2.123, 2.209, 6.087], [6.511, 5.207, 2.799], [6.776, 8.292, 7.266], [2.886, 8.746, 5.313], [6.225, 1.706, 8.739], [7.931, 3.292, 1.595], [5.133, 4.525, 7.957], [6.666, 2.652, 3.604], [1.307, 3.473, 3.642], [1.706, 0.531, 3.072], [7.852, 3.517, 8.071], [6.935, 1.804, 6.192], [0.344, 0.612, 9.273], [7.577, 6.889, 5.272], [2.827, 0.09, 0.415], [0.279, 5.473, 9.162], [5.323, 9.717, 0.251], [3.969, 8.486, 2.204], [8.353, 5.016, 10.489], [4.245, 5.204, 1.284], [5.389, 10.207, 5.99], [10.418, 9.768, 0.486], [6.08, 6.989, 0.677], [4.708, 2.439, 6.5], [6.743, 0.14, 3.808], [4.743, 7.06, 6.301], [5.851, 1.307, 1.303], [2.392, 7.201, 7.281]], "Zr": [[6.062, 8.313, 9.634], [1.163, 1.074, 7.443], [1.176, 3.688, 10.245], [0.652, 6.966, 1.941], [4.709, 0.902, 10.023], [5.249, 1.515, 4.657], [2.727, 9.445, 3.435], [2.729, 4.347, 2.699], [2.924, 6.528, 5.301], [5.493, 3.249, 1.846], [10.373, 10.473, 3.827], [8.332, 5.429, 1.875], [4.027, 8.827, 7.265]]}}, "structure_relaxed_by_dft": {"cubic_cell_side_angstrom": 10.613, "positions_angstrom": {"Al": [[8.357, 8.937, 7.77], [2.257, 1.344, 1.592], [1.27, 3.588, 5.326], [6.267, 3.185, 7.192], [8.61, 1.291, 6.073], [5.754, 4.395, 4.275], [8.846, 8.924, 0.636], [10.112, 0.962, 0.279], [6.257, 0.465, 7.338]], "Hf": [[9.047, 6.564, 9.478], [5.001, 6.747, 2.405], [3.294, 3.436, 7.557], [7.784, 2.936, 10.031], [9.83, 3.941, 7.782], [2.088, 6.673, 9.202], [4.998, 5.464, 9.866], [7.929, 1.322, 2.452], [9.547, 6.322, 5.417], [1.446, 9.603, 9.921], [5.7, 9.825, 2.221], [0.88, 8.563, 6.758], [7.118, 8.902, 5.017], [6.487, 6.187, 6.927]], "N": [[8.22, 8.567, 9.524], [2.292, 9.849, 7.914], [4.189, 7.374, 9.146], [4.341, 3.256, 3.644], [9.367, 7.119, 0.956]], "O": [[5.237, 10.059, 8.495], [9.858, 3.11, 9.733], [8.915, 9.116, 4.277], [7.693, 9.786, 1.67], [9.892, 2.01, 6.985], [6.744, 6.298, 8.966], [1.231, 5.028, 1.144], [4.493, 5.736, 4.121], [1.765, 7.71, 0.338], [0.887, 2.024, 0.742], [9.822, 0.89, 2.154], [9.672, 5.854, 3.336], [0.475, 10.395, 5.848], [2.966, 4.791, 9.372], [9.027, 1.293, 4.397], [6.138, 8.183, 3.429], [0.819, 8.705, 3.017], [8.364, 1.173, 0.105], [1.236, 3.246, 8.147], [6.522, 4.448, 5.83], [5.852, 3.679, 10.436], [4.238, 0.199, 3.364], [3.317, 2.736, 1.265], [2.294, 6.375, 3.24], [3.298, 1.873, 8.871], [10.399, 4.445, 5.845], [9.506, 8.168, 6.718], [7.999, 10.458, 6.987], [2.538, 4.697, 6.022], [0.486, 8.067, 8.776], [0.784, 7.051, 5.367], [8.826, 5.806, 7.409], [2.119, 2.214, 6.07], [6.513, 5.205, 2.797], [6.769, 8.269, 7.237], [2.877, 8.734, 5.309], [6.205, 1.714, 8.714], [7.879, 3.268, 1.576], [5.13, 4.522, 7.942], [6.655, 2.681, 3.616], [1.299, 3.482, 3.62], [1.7, 0.529, 3.067], [7.837, 3.526, 8.052], [6.925, 1.802, 6.179], [0.343, 0.6, 9.25], [7.565, 6.863, 5.248], [2.831, 0.099, 0.424], [0.264, 5.457, 9.136], [5.306, 9.711, 0.259], [3.973, 8.469, 2.19], [8.345, 4.993, 10.473], [4.247, 5.197, 1.275], [5.37, 10.188, 5.987], [10.401, 9.76, 0.493], [6.098, 6.974, 0.699], [4.695, 2.43, 6.499], [6.727, 0.151, 3.818], [4.746, 7.04, 6.272], [5.826, 1.3, 1.317], [2.399, 7.188, 7.278]], "Zr": [[6.045, 8.306, 9.637], [1.18, 1.072, 7.435], [1.188, 3.672, 10.234], [0.638, 6.953, 1.947], [4.689, 0.902, 10.014], [5.226, 1.511, 4.654], [2.722, 9.416, 3.421], [2.749, 4.355, 2.707], [2.931, 6.519, 5.298], [5.496, 3.249, 1.831], [10.366, 10.459, 3.811], [8.33, 5.417, 1.861], [4.028, 8.818, 7.239]]}}, "run_times": ["melt and quench on the learned potential PET-MAD-S 1.6 (with VASP's single points, to correct its pressure), 6 runs (101 to 104 atoms): 4,802 to 6,524 s each on 4 vCPUs (Intel Xeon).", "r²SCAN+rVV10 relaxation in VASP, 6 runs (101 to 104 atoms): 328 to 725 s each on 16 vCPUs (AMD EPYC, Intel Xeon).", "r²SCAN response to a field in VASP, 4 runs (101 atoms): 1,396 to 2,074 s each on 16 vCPUs (AMD EPYC, Intel Xeon).", "r²SCAN+rVV10 force constants in VASP, 4 runs (101 atoms): 664 to 1,002 s each on 16 vCPUs (AMD EPYC, Intel Xeon).", "r²SCAN+rVV10 elastic constants in VASP, 6 runs (101 to 104 atoms): 1,076 to 1,595 s each on 16 vCPUs (AMD EPYC, Intel Xeon).", "HSE06 levels in VASP, 4 runs (101 atoms): 235 to 324 s each on 16 vCPUs (AMD EPYC).", "r²SCAN optical spectrum in VASP, 4 runs (101 atoms): 491 to 1,123 s each on 16 vCPUs (AMD EPYC, Intel Xeon)."]}